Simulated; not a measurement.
{"formula": "SrCu2GeSi", "space_group": "I4mm", "property": "Bader charges", "method": {"name": "r²SCAN, with Bader's analysis of the density", "program": "our DFT code", "known_error": "In our tests on over 100 crystals, our DFT code's and VASP's mean charges of an element differed by 0.01 e in the median, and by about 0.3 e at most, in perchlorates, where our DFT code's match a calculation with all the electrons."}, "notes": ["A Bader charge is not an oxidation state: in a salt it's usually smaller, and in an alloy it also counts how the atoms share the space.", "Our own script averages the atoms' charges, and gives any maximum of the density on a bond between two like atoms of a non-metal or metalloid to those atoms.", "Electrons between the atoms, as in an electride, count as an atom's unless the density has a maximum there."], "values": {"mean_charges_e": {"Sr": 1.36, "Cu": -0.2, "Ge": -0.6, "Si": -0.37}, "mean_basin_volumes_Å3": {"Sr": 17.4, "Cu": 15.4, "Ge": 21.5, "Si": 19.5}}, "structure": {"cell": {"a": 4.21, "c": 10.047}, "sites": [["Sr", "2a", 0, 0, 0], ["Cu", "4b", 0, 0.5, 0.2464], ["Ge", "2a", 0, 0, 0.3778], ["Si", "2a", 0, 0, 0.6295]], "relaxed_in": "r²SCAN", "starting_structure": "a calculated one from the Open Quantum Materials Database"}, "ground_state": {"method": "r²SCAN", "program": "our DFT code", "energy_above_hull_meV_per_atom": 29, "magnetic_order": "none"}, "run_times": {"this_property": ["Our DFT code, r²SCAN single point with Bader charges (5 atoms, 972 k-points): 15 s on 4 vCPUs (AMD EPYC)."]}}